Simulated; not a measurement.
{"formula": "Ba3TiMo2O9", "space_group": "C2", "property": "Bader charges", "method": {"name": "r²SCAN+U (U = 1.4 eV on Ti and 2.7 eV on Mo), with Bader's analysis of the density", "program": "our DFT code", "known_error": "In our tests on over 100 crystals, our DFT code's and VASP's mean charges of an element differed by 0.01 e in the median, and by about 0.3 e at most, in perchlorates, where our DFT code's match a calculation with all the electrons."}, "notes": ["A Bader charge is not an oxidation state: in a salt it's usually smaller, and in an alloy it also counts how the atoms share the space.", "Our own script averages the atoms' charges, and gives any maximum of the density on a bond between two like atoms of a non-metal or metalloid to those atoms.", "The remaining notes are on the crystal's structure and ground state.", "The gap in r²SCAN+U may be too narrow, but a U on Mo or W can also open a gap in a crystal that is really a metal.", "r²SCAN+U can choose the wrong magnetic order, or give one to a crystal that really has none.", "With a U, an order of the d orbitals can distort a crystal far more than it really does."], "values": {"mean_charges_e": {"Ba": 1.58, "Ti": 2.35, "Mo": 2.32, "O": -1.3}, "mean_basin_volumes_Å3": {"Ba": 20.8, "Ti": 7.0, "Mo": 10.3, "O": 12.2}}, "structure": {"cell": {"a": 9.876, "b": 5.768, "c": 7.028, "beta": 90.88}, "sites": [["Ba", "2a", 0, 0, 0], ["Ba", "4c", 0.1673, 0.4999, 0.6651], ["Ti", "2b", 0, 0.9935, 0.5], ["Mo", "4c", 0.1663, 0.5, 0.1687], ["O", "2a", 0, 0.4981, 0], ["O", "4c", 0.0802, 0.7621, 0.34], ["O", "4c", 0.0821, 0.2521, 0.3349], ["O", "4c", 0.1664, 0.0037, 0.6644], ["O", "4c", 0.248, 0.7443, 0.0032]], "relaxed_in": "r²SCAN+U (U = 1.4 eV on Ti and 2.7 eV on Mo)", "starting_structure": "a guess, made by putting other elements into another crystal's structure, and relaxing or resizing it with learned potentials"}, "ground_state": {"method": "r²SCAN+U", "program": "our DFT code", "energy_above_hull_meV_per_atom": 0, "magnetic_order": "antiferromagnetic"}, "notes_on_the_results": {"notes": ["The remaining notes are on the crystal's structure and ground state.", "The crystal's relaxation began in space group P-3m1 with 15 atoms in the primitive cell, and didn't keep that symmetry."]}, "run_times": {"this_property": ["Our DFT code, r²SCAN+U single point with Bader charges (30 atoms, 108 k-points, spin-polarised): 2.0 min on 16 vCPUs (AMD EPYC)."]}}